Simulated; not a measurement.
{"series": "The resistivity of foreign atoms between the sites of Mo3Si", "what_changes": "the foreign element", "about": "These values are gathered from the members' own records, and the series may have further members that aren't given here. A pair of members is compared in the methods that have both. The methods disagree on it if two put it in opposite orders, each by more than any stated margin, and it's otherwise too close to tell if one is within that margin. Signs are counted likewise. A percentage is null where the mean size is within the margin. Agreement between methods doesn't show that they're right.", "quantities": [{"quantity": "the added resistivity in the dilute limit, in µΩ·cm per at.%, as a mean over directions", "methods_and_checks": ["The cold residual resistivity of a lone relaxed defect, by plane-wave PAW DFT, with no spin–orbit coupling. This method passed its lab check on elemental metals. The main method differed from the measured residual resistivities of 67 solutes and vacancies, in 12 elemental metals, by 30% on average, where our limit for passing is 35%. The 6 vacancies were off by a factor of 1.6 on average (5 too high), and the 12 solutes in cobalt by a factor of 1.6 on average (11 too low). The worst was a magnetic solute, too low by a factor of 4.9 in r²SCAN, but within a quarter in three other functionals. The main method differed from 6 less certain values, among them Ru's only two, by a factor of 2.3 on average. We found no measurement for Rh, Ir or a compound."], "members": [{"member": "H", "r²SCAN": 1.15, "PBEsol": 1.13, "RPBE": 1.15, "LAK": 1.15}, {"member": "B", "r²SCAN": 14.3, "PBEsol": 14.1, "RPBE": 14.3, "LAK": 14.6}, {"member": "C", "r²SCAN": 12.2, "PBEsol": 11.8, "RPBE": 12.1, "LAK": 12.7}, {"member": "N", "r²SCAN": 15.5, "PBEsol": 15.5, "RPBE": 15.6, "LAK": 15.6}, {"member": "O", "r²SCAN": 13.8, "PBEsol": 14.0, "RPBE": 14.1, "LAK": 13.9}, {"member": "F", "r²SCAN": 14.8, "PBEsol": 14.7, "RPBE": 14.9, "LAK": 14.9}, {"member": "P", "note": "A host atom has moved 0.91 Å from its site, so the name says only how the defect began, and the method is less reliable for it.", "r²SCAN": 22.2, "PBEsol": 21.6, "RPBE": 22.2, "LAK": 22.9}, {"member": "Cl", "note": "A host atom has moved 0.66 Å from its site, so the name says only how the defect began, and the method is less reliable for it.", "r²SCAN": 25.1, "PBEsol": 25.1, "RPBE": 25.4, "LAK": 25.0}], "agreement": {"margin": 0.1, "all methods": {"on_each_member's_sign": {"agree": 8, "disagree": 0}, "on_each_pair's_order": {"agree": 27, "disagree": 0, "too_close_to_tell": 1}}, "PBEsol against r²SCAN": {"on_each_member's_sign": {"agree": 8, "disagree": 0}, "on_each_pair's_order": {"agree": 27, "disagree": 0, "too_close_to_tell": 1}, "mean_difference": -0.14, "mean_absolute_difference_as_percent_of_the_mean_size": 1.3, "mean_absolute_difference_in_changes_between_members_as_percent_of_their_mean_size": 3.7}, "RPBE against r²SCAN": {"on_each_member's_sign": {"agree": 8, "disagree": 0}, "on_each_pair's_order": {"agree": 28, "disagree": 0}, "mean_difference": 0.0875, "mean_absolute_difference_as_percent_of_the_mean_size": 0.8, "mean_absolute_difference_in_changes_between_members_as_percent_of_their_mean_size": 2.1}, "LAK against r²SCAN": {"on_each_member's_sign": {"agree": 8, "disagree": 0}, "on_each_pair's_order": {"agree": 28, "disagree": 0}, "mean_difference": 0.212, "mean_absolute_difference_as_percent_of_the_mean_size": 1.6, "mean_absolute_difference_in_changes_between_members_as_percent_of_their_mean_size": 3.9}}}]}